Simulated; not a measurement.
{"formula": "Zr3V3N", "space_group": "Fd-3m", "property": "Bader charges", "method": {"name": "r²SCAN, with Bader's analysis of the density", "program": "our DFT code", "known_error": "In our tests on over 100 crystals, our DFT code's and VASP's mean charges of an element differed by 0.01 e in the median, and by about 0.3 e at most, in perchlorates, where our DFT code's match a calculation with all the electrons."}, "notes": ["Sites are numbered by element in the order of the structure's list, and are given only where an element's atoms differ by 0.05 e or more.", "A range is over the atoms of one site, which the magnetic order or its distortion makes unlike.", "A Bader charge is not an oxidation state: in a salt it's usually smaller, and in an alloy it also counts how the atoms share the space.", "Our own script averages the atoms' charges, and gives any maximum of the density on a bond between two like atoms of a non-metal or metalloid to those atoms.", "Electrons between the atoms, as in an electride, count as an atom's unless the density has a maximum there.", "The remaining notes are on the crystal's structure and ground state.", "r²SCAN can give a metal moments that are too large, or that the real one lacks, and can choose the wrong order.", "r²SCAN's large moments on V made several metals' volumes over 5% too large in our tests."], "caution": "The crystal's structure or ground state is in some doubt; see the notes after the results.", "structure": {"origin_choice": 2, "cell": {"a": 12.18}, "sites": [["Zr", "48f", 0.4385, 0.125, 0.125], ["V", "16c", 0, 0, 0], ["V", "32e", 0.2019, 0.2019, 0.2019], ["N", "16d", 0.5, 0.5, 0.5]], "relaxed_in": "r²SCAN", "starting_structure": "a calculated one from the Alexandria database"}, "values": {"mean_charges_e": {"Zr": 1.14, "V": -0.5, "N": -1.93}, "charges_of_unlike_sites_e": {"V1": -0.48, "V2": {"from": -0.58, "to": -0.49}}, "mean_basin_volumes_Å3": {"Zr": 16.1, "V": 17.4, "N": 12.3}}, "ground_state": {"method": "r²SCAN", "program": "our DFT code", "energy_above_hull_meV_per_atom": 16, "magnetic_order": "ferrimagnetic", "kind_of_order_is_decided_in_this_method": false}, "notes_on_the_results": {"notes": ["The remaining notes are on the crystal's structure and ground state.", "In its magnetic order, a distortion strains the crystal by up to 0.6% and shifts atoms by up to 0.01 Å, which is averaged out in the structure that is given."]}, "run_times": {"this_property": ["Our DFT code, r²SCAN single point with Bader charges (28 atoms, 6×6×6 k-mesh, spin-polarised): 4.3 min on 16 vCPUs (Intel Xeon)."]}}